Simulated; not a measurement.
{"series": "O K edges: perfect cells of amorphous In–Ga–Zn oxides with In:Ga = 1:1", "what_changes": "Zn's share of the cations, and the rate of cooling where the members' names differ in it", "about": "These values are gathered from the members' own records, and the series may have further members that aren't given here. A pair of members is compared in the methods that have both. The methods disagree on it if two put it in opposite orders, each by more than any stated margin, and it's otherwise too close to tell if one is within that margin. Signs are counted likewise. A percentage is null where the mean size is within the margin. Agreement between methods doesn't show that they're right.", "quantities": [{"quantity": "the mean over a film of the edge of an O drawn at random, in eV", "methods_and_checks": ["Plane-wave PAW DFT in VASP 6.6.1, with the potentials In_d, Ga_d_GW, Zn, O and H, at 450 eV, in a periodic amorphous cell of about 72 metal atoms, made self-consistent at the one k-point (¼, ¼, ¼). Each run begins with a rough one in PBEsol, which in a charged cell gives a BRMIX warning, as it starts from neutral atoms. Every run is a single point at a structure that r²SCAN relaxed in our DFT code, in a cell that a learned potential had quenched. The O K edge is the absorption of X-rays by one O's 1s electron, in the dipole approximation, as the mean of three polarisations. The cell is made self-consistent, without spin, with a whole 1s electron or half of one taken from that O and from the cell, in the meta-GGA r²SCAN or LAK. With that density held, the empty levels are found at four special k-points. A line's energy is its level, plus the cost in total energy of the whole hole in the same functional, plus one constant for each method, which puts crystalline ZnO's highest peak at 537.6 eV, the median of seven published spectra, which span 1.1 eV. Lines are Gaussians, 1 eV wide at half height, and there are no vibrations or excitations of a second electron. Everything is for 528 to 548 eV. The edge is where the cross-section first reaches 0.25 Mb, the mean energy is weighted by it, and a peak is a maximum that stands out by 3% of the highest. An initial-state shift is the depth of r²SCAN's 1s level with no hole, less the mean in the perfect cell. The O were drawn at random. In, Ga and Zn count as bonded to O within 2.65, 2.35 and 2.5 Å, and to H within 2.45, 2.2 and 2.25, and H to O within 1.3. At three sites in r²SCAN with a whole hole, a 3×3×3 mesh in place of the four k-points changed the cross-section by 1% on average, and moved the edge and peaks by at most 0.1 eV, though a faint peak can come or go. No larger cell was tried, and no second code has repeated a spectrum. Six measured peaks of crystalline β-Ga₂O₃, In₂O₃ and Mg(OH)₂ were compared with our nearest ones. On the scale that we had fixed beforehand, from the highest peaks of ZnO and MgO, r²SCAN's with a whole hole were 1.0 eV off on average, or 30% of the peaks' spacing, which misses our bar of 15%. That matched different peaks of MgO, so after seeing the spectra we set the scale here on ZnO alone. On it the miss is 0.5 eV (15%) with a whole hole in either functional, which is no fresh test. Half a hole does as well on the oxides, but gives no separate first peak in the hydroxide. The heights weren't checked, and we found no measured spectrum of a film like these or of a defect. The methods share their atoms, so they can agree on a difference that is only the sample's scatter."], "members": [{"member": "In:Ga:Zn = 1:1:0, cooled at 10 K/ps", "note": "Over 64 values, with a standard error of about 0.06.", "r²SCAN, whole hole": 532.1, "r²SCAN, half a hole": 532.03, "LAK, whole hole": 532.06}, {"member": "In:Ga:Zn = 2:2:1, cooled at 10 K/ps", "note": "Over 64 values, with a standard error of about 0.06.", "r²SCAN, whole hole": 531.99, "r²SCAN, half a hole": 531.93, "LAK, whole hole": 531.94}, {"member": "In:Ga:Zn = 1:1:1, cooled at 10 K/ps", "note": "Over 64 values, with a standard error of about 0.06.", "r²SCAN, whole hole": 532.16, "r²SCAN, half a hole": 532.08, "LAK, whole hole": 532.11}, {"member": "In:Ga:Zn = 1:1:2, cooled at 30 K/ps", "note": "Over 64 values, with a standard error of about 0.06.", "r²SCAN, whole hole": 532.07, "r²SCAN, half a hole": 532.01, "LAK, whole hole": 532.0}, {"member": "In:Ga:Zn = 1:1:4, cooled at 10 K/ps", "note": "Over 48 values, with a standard error of about 0.06.", "r²SCAN, whole hole": 532.11, "r²SCAN, half a hole": 532.01, "LAK, whole hole": 532.05}], "agreement": {"margin": 0.09, "all methods": {"on_each_member's_sign": {"agree": 5, "disagree": 0}, "on_each_pair's_order": {"agree": 2, "disagree": 0, "too_close_to_tell": 8}}, "r²SCAN, half a hole against r²SCAN, whole hole": {"on_each_member's_sign": {"agree": 5, "disagree": 0}, "on_each_pair's_order": {"agree": 2, "disagree": 0, "too_close_to_tell": 8}, "mean_difference": -0.074, "mean_absolute_difference_as_percent_of_the_mean_size": 0.0, "mean_absolute_difference_in_changes_between_members_as_percent_of_their_mean_size": null}, "LAK, whole hole against r²SCAN, whole hole": {"on_each_member's_sign": {"agree": 5, "disagree": 0}, "on_each_pair's_order": {"agree": 3, "disagree": 0, "too_close_to_tell": 7}, "mean_difference": -0.054, "mean_absolute_difference_as_percent_of_the_mean_size": 0.0, "mean_absolute_difference_in_changes_between_members_as_percent_of_their_mean_size": null}}}, {"quantity": "the mean over a film of the mean energy of an O drawn at random, in eV", "methods_and_checks": ["Plane-wave PAW DFT in VASP 6.6.1, with the potentials In_d, Ga_d_GW, Zn, O and H, at 450 eV, in a periodic amorphous cell of about 72 metal atoms, made self-consistent at the one k-point (¼, ¼, ¼). Each run begins with a rough one in PBEsol, which in a charged cell gives a BRMIX warning, as it starts from neutral atoms. Every run is a single point at a structure that r²SCAN relaxed in our DFT code, in a cell that a learned potential had quenched. The O K edge is the absorption of X-rays by one O's 1s electron, in the dipole approximation, as the mean of three polarisations. The cell is made self-consistent, without spin, with a whole 1s electron or half of one taken from that O and from the cell, in the meta-GGA r²SCAN or LAK. With that density held, the empty levels are found at four special k-points. A line's energy is its level, plus the cost in total energy of the whole hole in the same functional, plus one constant for each method, which puts crystalline ZnO's highest peak at 537.6 eV, the median of seven published spectra, which span 1.1 eV. Lines are Gaussians, 1 eV wide at half height, and there are no vibrations or excitations of a second electron. Everything is for 528 to 548 eV. The edge is where the cross-section first reaches 0.25 Mb, the mean energy is weighted by it, and a peak is a maximum that stands out by 3% of the highest. An initial-state shift is the depth of r²SCAN's 1s level with no hole, less the mean in the perfect cell. The O were drawn at random. In, Ga and Zn count as bonded to O within 2.65, 2.35 and 2.5 Å, and to H within 2.45, 2.2 and 2.25, and H to O within 1.3. At three sites in r²SCAN with a whole hole, a 3×3×3 mesh in place of the four k-points changed the cross-section by 1% on average, and moved the edge and peaks by at most 0.1 eV, though a faint peak can come or go. No larger cell was tried, and no second code has repeated a spectrum. Six measured peaks of crystalline β-Ga₂O₃, In₂O₃ and Mg(OH)₂ were compared with our nearest ones. On the scale that we had fixed beforehand, from the highest peaks of ZnO and MgO, r²SCAN's with a whole hole were 1.0 eV off on average, or 30% of the peaks' spacing, which misses our bar of 15%. That matched different peaks of MgO, so after seeing the spectra we set the scale here on ZnO alone. On it the miss is 0.5 eV (15%) with a whole hole in either functional, which is no fresh test. Half a hole does as well on the oxides, but gives no separate first peak in the hydroxide. The heights weren't checked, and we found no measured spectrum of a film like these or of a defect. The methods share their atoms, so they can agree on a difference that is only the sample's scatter."], "members": [{"member": "In:Ga:Zn = 1:1:0, cooled at 10 K/ps", "note": "Over 64 values, with a standard error of about 0.04.", "r²SCAN, whole hole": 538.54, "r²SCAN, half a hole": 538.84, "LAK, whole hole": 538.52}, {"member": "In:Ga:Zn = 2:2:1, cooled at 10 K/ps", "note": "Over 64 values, with a standard error of about 0.03.", "r²SCAN, whole hole": 538.48, "r²SCAN, half a hole": 538.76, "LAK, whole hole": 538.45}, {"member": "In:Ga:Zn = 1:1:1, cooled at 10 K/ps", "note": "Over 64 values, with a standard error of about 0.04.", "r²SCAN, whole hole": 538.56, "r²SCAN, half a hole": 538.86, "LAK, whole hole": 538.53}, {"member": "In:Ga:Zn = 1:1:2, cooled at 30 K/ps", "note": "Over 64 values, with a standard error of about 0.03.", "r²SCAN, whole hole": 538.55, "r²SCAN, half a hole": 538.84, "LAK, whole hole": 538.51}, {"member": "In:Ga:Zn = 1:1:4, cooled at 10 K/ps", "note": "Over 48 values, with a standard error of about 0.04.", "r²SCAN, whole hole": 538.57, "r²SCAN, half a hole": 538.84, "LAK, whole hole": 538.53}], "agreement": {"margin": 0.06, "all methods": {"on_each_member's_sign": {"agree": 5, "disagree": 0}, "on_each_pair's_order": {"agree": 2, "disagree": 0, "too_close_to_tell": 8}}, "r²SCAN, half a hole against r²SCAN, whole hole": {"on_each_member's_sign": {"agree": 5, "disagree": 0}, "on_each_pair's_order": {"agree": 3, "disagree": 0, "too_close_to_tell": 7}, "mean_difference": 0.288, "mean_absolute_difference_as_percent_of_the_mean_size": 0.1, "mean_absolute_difference_in_changes_between_members_as_percent_of_their_mean_size": null}, "LAK, whole hole against r²SCAN, whole hole": {"on_each_member's_sign": {"agree": 5, "disagree": 0}, "on_each_pair's_order": {"agree": 2, "disagree": 0, "too_close_to_tell": 8}, "mean_difference": -0.032, "mean_absolute_difference_as_percent_of_the_mean_size": 0.0, "mean_absolute_difference_in_changes_between_members_as_percent_of_their_mean_size": null}}}]}